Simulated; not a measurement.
{"formula": "RbLi2BiI6", "space_group": "R-3", "property": "refractive index and optical absorption", "method": {"name": "r²SCAN+rVV10 by independent particles, moved to HSE06's gap, without excitons, local fields, phonons or spin–orbit coupling", "program": "dft", "known_error": "In our tests on 54 crystals with direct gaps over 1.2 eV, it missed the refractive index measured below the gap by 3% on average, while Abbe numbers were about a quarter too high, and absorption near the edge was often only half the measured."}, "notes": ["If p, d or f levels of Bi and I form a band edge, spin–orbit coupling mixes them, which can brighten a weak or forbidden transition, though not one that parity forbids.", "The onsets share the error of HSE06's gap. In our tests on 56 compounds of Tl, Pb or Bi, HSE06 without spin–orbit coupling missed the measured gap by 0.5 eV on average, and was usually too wide.", "Coordinates of k are in the reciprocal axes of the conventional cell.", "The remaining notes are on the crystal's structure and ground state.", "Without spin–orbit coupling, the gap in r²SCAN+rVV10 of a compound of Pb, Bi or Po can be far wider than the real one, as it is in PbTe and Bi₂Te₃.", "With spin–orbit coupling a gap in r²SCAN+rVV10 is usually too narrow, so it needn't be nearer the real one than the gap without."], "caution": "Some of these results are doubtful; see the notes after them.", "values": {"refractive_index_at_long_wavelengths": 2.09, "electronic_permittivity": 4.39, "refractive_index_at_589_nm": 2.23, "refractive_index_at_589_nm_by_polarisation": {"across c": 2.26, "along c": 2.16}, "birefringence_at_long_wavelengths": 0.071, "birefringence_at_589_nm": 0.1, "abbe_number": 10, "onset_of_direct_absorption_at_1_per_μm_eV": 3.82, "onset_above_band_gap_eV": 0.13, "onset_of_direct_absorption_at_10_per_μm_eV": 3.83, "direct_absorption_at_589_nm_per_μm": 0, "efficiency_of_an_ideal_solar_cell_0.5_μm_thick_by_direct_absorption_percent": 0.2}, "structure": {"cell": {"a": 7.497, "c": 25.931}, "sites": [["Rb", "3a", 0, 0, 0], ["Li", "6c", 0, 0, 0.1671], ["Bi", "3b", 0, 0, 0.5], ["I", "18f", 0.0077, 0.3439, 0.4336]], "relaxed_in": "r²SCAN+rVV10", "starting_structure": "a calculated one from the Alexandria database"}, "ground_state": {"method": "r²SCAN+rVV10", "program": "dft", "energy_above_hull_meV_per_atom": 29, "magnetic_order": "none"}, "notes_on_the_results": {"notes": ["Every transition is moved up by 0.42 eV, which makes the least direct gap 3.82 eV, as in HSE06. The band gap in HSE06 is 3.68 eV, and without phonons nothing is absorbed between the two.", "The transition across r²SCAN+rVV10's least direct gap, at a point near k = (0.18, 0.04, 0.98), is weak: its Kane energy 2|p|²/m is 0.68 eV, as a mean over polarisations (0.67 across c and 0.70 along c). The first transition at that point whose mean Kane energy is 1 eV or more lies 0.12 eV higher. But absorption is strong just above that gap, so the transition across the least direct gap doesn't describe the edge.", "Up to 11 eV, the mean ε₂, smoothed by 0.1 eV, has peaks of 11 at 4.0 eV, 8.5 at 4.7 eV and 6.2 at 7.6 eV.", "Spin–orbit coupling, which is left out, narrows the least direct gap by 1.18 eV, and may move the onsets by as much. The Abbe number would be lower, with the edge so near to blue light. A solar cell's efficiency could be far from this one."]}, "run_times": {"this_property": ["HSE06 single point with band energies (10 atoms, 16 k-points, bands at 7 k-points): 26 s on 16 vCPUs (Intel Xeon).", "r²SCAN+rVV10 single point with independent-particle optics (10 atoms, 50 k-points, 136 bands, k·p interpolation between the k-points): 75 s on 4 vCPUs (Intel Xeon).", "r²SCAN+rVV10 single point with independent-particle optics (10 atoms, 50 k-points, 1 k-point for the optics, 28 empty bands): 30 s on 4 vCPUs (Intel Xeon).", "Together these used 14 vCPU-minutes."]}}